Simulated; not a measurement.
{"formula": "Sr2GdBiO6", "space_group": "P2_1/c", "property": "relaxed structure and formation energy", "method": {"name": "r²SCAN", "program": "dft", "known_error": "On oxides and halides in our tests, it missed measured formation enthalpies by 0.07 eV per atom and volumes by 1% on average. Its competing phases and elements may have used any of our builds. Put on one zero, their energies agreed within 0.13 meV per atom in nine of ten, but about one magnetic run in fifty ended in another state."}, "notes": ["A learned potential took the relaxation's first steps, and DFT finished it. No distortion of lower symmetry was looked for, except any that an order of spins or orbitals brings, so the crystal may be unstable against one.", "The values with spin–orbit coupling rest on a further run, with no atom moved and the spins started along c. All the others leave it out. In our tests on four compounds of Pb, formation energies lay 0.12 eV per atom below measured enthalpies on average without the coupling, and 0.03 below with it.", "The hull is built from a list of measured and predicted phases of these elements, in the same method. Most of those were relaxed by a learned potential and then loosely by DFT, which in a few left the potential's cell as it was.", "Without spin–orbit coupling, which lowers free atoms of Tl, Pb, Bi and Po, the cohesive energy is too high.", "A label such as O1 counts that element's sites, in the structure's order.", "The relaxed crystal is itself among the listed phases, one from the Materials Project.", "The gap in r²SCAN is typically 20 to 30% too narrow, by our tests.", "r²SCAN can choose the wrong magnetic order, or give one to a crystal that really has none."], "caution": "Some of these results are doubtful; see the notes after them.", "values": {"formation_energy_eV_per_atom": -2.626, "energy_above_hull_meV_per_atom": 0, "cohesive_energy_eV_per_atom": 5.32, "band_gap_eV": 2.49, "gap_is_direct": false, "least_direct_gap_eV": 2.79, "density_g_per_cm3": 7.0, "volume_Å3_per_atom": 15.12, "magnetic_order": "antiferromagnetic", "kind_of_order_is_decided_in_this_method": false, "net_moment_μB_per_formula_unit": 0.0, "formation_energy_with_spin_orbit_eV_per_atom": -2.58, "band_gap_with_spin_orbit_eV": 2.49, "dimensions_of_bonding": 3, "is_polar": false, "nearest_neighbours_Å": {"Bi–O": 2.11, "Gd–O": 2.27, "Sr–O": 2.51}, "neighbours": {"Sr": "8 O at 2.51 to 3.01 Å [2 more O at 3.49 to 3.57 Å]", "Gd": "6 O (2 at 2.27 and 4 at 2.28 Å) [GdO₆ octahedron]", "Bi": "6 O at 2.11 Å [BiO₆ octahedron]", "O1": "1 Bi at 2.11 Å, 1 Gd at 2.28 Å and 2 Sr at 2.51 and 2.62 Å", "O2": "1 Bi at 2.11 Å, 1 Gd at 2.27 Å and 3 Sr (1 at 2.54, 1 at 2.82 and 1 at 3.00 Å)", "O3": "1 Bi at 2.11 Å, 1 Gd at 2.28 Å and 3 Sr (1 at 2.54, 1 at 2.81 and 1 at 3.01 Å)"}, "shortest_distances_of_other_pairs_Å": {"Sr–Gd": 3.47, "Sr–Bi": 3.47}, "lowest_mixture_of_other_formulas": [{"formula": "Sr4Bi2O9", "space_group": "P2_1/c", "share_of_atoms": 0.75, "formation_energy_eV_per_atom": -2.206, "structure_is_by_analogy": true}, {"formula": "Gd2O3", "space_group": "Ia-3", "share_of_atoms": 0.25, "formation_energy_eV_per_atom": -3.722, "structure_is_from": "the Materials Project"}], "energy_above_that_mixture_meV_per_atom": -41}, "structure": {"cell": {"a": 5.918, "b": 6.054, "c": 10.292, "beta": 124.91}, "sites": [["Sr", "4e", 0.2618, 0.0451, 0.7499], ["Gd", "2a", 0, 0, 0], ["Bi", "2d", 0.5, 0, 0.5], ["O", "4e", 0.1653, 0.0348, 0.2606], ["O", "4e", 0.2637, 0.6969, 0.0489], ["O", "4e", 0.3596, 0.2155, 0.0526]], "relaxed_in": "r²SCAN", "before_relaxation": {"source": "a calculated one from the Materials Project", "space_group": "P2_1/c", "cell": {"a": 5.98, "b": 6.142, "c": 10.435, "beta": 124.95}, "sites": [["Sr", "4e", 0.2604, 0.0467, 0.7479], ["Gd", "2a", 0, 0, 0], ["Bi", "2d", 0.5, 0, 0.5], ["O", "4e", 0.162, 0.0388, 0.2588], ["O", "4e", 0.2587, 0.6971, 0.0479], ["O", "4e", 0.36, 0.2142, 0.0551]]}}, "notes_on_the_results": {"notes": ["The lowest orders that were compared lie within 1 meV per magnetic atom of each other, so in this method the crystal would order only below about 10 K, if at all, unless other pairs of spins couple more strongly.", "Through its 8 O, Sr shares faces with 1 Gd and 1 Bi, edges with 4 Sr, 2 Gd and 2 Bi, and corners with 6 Sr, 1 Gd and 1 Bi. Through its 6 O, Gd shares faces with 2 Sr, edges with 4 Sr, and corners with 2 Sr and 6 Bi. Through its 6 O, Bi shares faces with 2 Sr, edges with 4 Sr, and corners with 2 Sr and 6 Gd.", "The formation energy is relative to fcc Sr (ferromagnetic in r²SCAN, unlike the real metal; the moments lower that metal by about 8 meV per Sr atom), ferromagnetic hcp Gd, rhombohedral Bi and O₂ molecules.", "Learned potentials relaxed some other structures of this formula and put them higher, and DFT didn't calculate them, so one may still be lower. The nearest are in space groups Pn-3 and Fm-3m, and are estimated to lie about 40 and 115 meV per atom higher.", "The magnetic order is undecided, since the lowest states are too close to rank with confidence.", "The gap depends on the order: in r²SCAN and on the same k-points, another state, with a net moment of 7.0 μB per formula unit, has a gap that is 0.12 eV narrower.", "The band gap is indirect, from the zone-boundary point k = (0.5, 0, 0) to Γ. The least direct gap lies at Γ. Here k is in the reciprocal axes of the conventional cell."]}, "run_times": {"relaxation_and_ground_state": ["r²SCAN single point, 6 runs (20 atoms, spin-polarised): from 20 s (36 k-points) to 26 s (24 k-points, light settings) on 4 vCPUs (AMD EPYC), summing to 2.4 min.", "r²SCAN single point, 8 runs (spin-polarised): from 7 s (40 atoms, 12 k-points, light settings) to 27 s (20 atoms, 140 k-points) on 16 vCPUs, summing to 2.1 min.", "r²SCAN relaxation (20 atoms, 36 k-points, spin-polarised, 5 steps): 17 s on 16 vCPUs (Intel Xeon).", "r²SCAN single point with band energies, 3 runs (20 atoms, spin-polarised): from 22 s (24 k-points, bands at 11 k-points) to 66 s (140 k-points, bands at 147 k-points) on 16 vCPUs (Intel Xeon), summing to 2.0 min.", "r²SCAN+SOC single point with band energies (20 atoms, 24 k-points, bands at 11 k-points): 37 s on 16 vCPUs (Intel Xeon).", "Together these used 90 vCPU-minutes."]}}